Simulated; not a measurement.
{"material": "amorphous SiO₂/largely crystalline HfO₂ with an oxide layer of 50% Ge and 50% Sr", "family": "dipole layers between amorphous silica and largely crystalline hafnia", "design": {"dopant": "Ge", "codopant": "Sr", "share": 50}, "added_cations_1e14_per_cm2": {"Ge": 3.63, "Sr": 3.63}, "method": "Learned potentials made this structure. NEP89 quenched the two films, and PET-MAD relaxed them, and then, with every mass set to 25 u, melted the middle of the stack at 5000 K, held it at 3200 K for 4.5 ps, cooled it to 1400 K in 9 ps and then to 100 K, and relaxed it. r²SCAN at 500 eV (PAW, Γ point, dipole correction) then relaxed it for up to 12 steps, towards 0.12 eV/Å. Atoms tagged 0 stayed where the potentials put them, and those tagged 2 moved as one body. The undoped stacks' and crystalline oxides' values were calculated beforehand in the DFT code, with the same PAW files. A threshold shift is the vacuum step of a blank, which is the same stack with a layer of HfO₂, less this stack's.", "check_against_measurements": "This method missed its check: for six elements, differences between mean shifts were 0.32 V off, where 0.25 was allowed and predicting no change gives 0.44. That supports a large change's direction, and not its size. The other quantities are unchecked. No measured shift was compared for Ge. Measured with Sr alone, in other stacks: the most negative of five caps of unknown dose (Kirsch et al., Applied Physics Letters, 2008), whose shifts were 0.25 to 0.6 V in size (Sivasubramani et al., VLSI Symposium 2007).", "limits": "There is no silicon channel, gate metal or fixed charge, and the layer was put at the interface by hand. The potentials have no explicit long-range electrostatics. PET-MAD's energies favour large dipoles more than r²SCAN's do, so it probably exaggerates differences between layers. The slab's free faces can set its gap. The melt's height is fixed by an assumed volume for each oxide, which the added thickness mostly repeats.", "note": "This is one small glass. Its step scatters from glass to glass by 0.6 to 1.2 V, depending on the layer, so only the mean of many is a prediction. A state's shares are as the DFT code divides it among the atoms, and another division would give other shares.", "zero_of_the_shifts": "The blank only adds HfO₂ to HfO₂, which should shift nothing, yet its vacuum step lies 0.26 ± 0.05 V from that of the stack with no layer, for an unknown cause. So the zero of these shifts is unsure by about that much, and those from the blank were mostly more negative than the measured ones.", "threshold_shift_of_all_cells_V": {"mean": -0.64, "standard_error": 0.074, "cells": 128, "mean_from_the_stack_with_no_layer": -0.375}, "r2SCAN": {"vacuum_step_hafnia_less_silica_eV": -1.766, "slab_gap_eV": 3.384, "highest_filled_state_shares": {"O": 0.94, "Si": 0.04, "Hf": 0.0, "Sr": 0.01, "Ge": 0.0}, "lowest_empty_state_shares": {"O": 0.4, "Si": 0.0, "Hf": 0.6, "Sr": 0.0, "Ge": 0.0}, "threshold_shift_V": 0.79, "largest_force_left_eV_per_angstrom": 0.237, "dopants": {"Ge": {"effective_coordination_number": 3.94, "oxygen_bond_angstrom": 1.752, "share_of_its_oxygens_on_Si": 0.29, "share_of_its_oxygens_on_Hf": 0.5}, "Sr": {"effective_coordination_number": 5.36, "oxygen_bond_angstrom": 2.571, "share_of_its_oxygens_on_Si": 0.41, "share_of_its_oxygens_on_Hf": 0.59}}, "Si_O_Si_bridges": 43, "oxygens_on_one_Si": 10, "O_O_bonds": 0}, "structure_from_the_learned_potentials": {"cell_angstrom": [10.5, 10.5, 29.0], "elements": "O O O O O O Si O Si Si Si O O O O O Si Si Si O O O O O O Si Si Si O O O Si O O O O Si O O O O Si O O O O Si Si O O Si Si O O Si O O O O O Si Si Si Si O O O Si O O O Si O O Hf O O Hf O Hf O O O Hf O Hf O O O O Hf O Hf Hf Hf Hf O O O O O O Hf O O O Hf O Hf O O O O Hf O O Hf Hf O O O Hf O O Hf O Hf O O O Hf Hf O O O Hf Hf O O O O Hf O O O O O O Sr O O O O O Sr Ge O Ge Sr Ge O O Sr Ge", "tags": "10111001101101000101001001100010000101111001000010001111001111100101010121112212222122111221211121121122211112112222121221122112211122122111222111111111111111111111", "positions_angstrom": [[7.55, 4.712, 11.058], [5.072, 6.774, 6.362], [4.632, 6.837, 9.914], [5.307, 5.095, 12.174], [1.527, 10.452, 17.753], [7.881, 7.636, 6.024], [1.552, 8.604, 6.367], [5.368, 9.24, 10.24], [4.136, 5.304, 9.617], [4.148, 9.952, 6.199], [7.547, 7.995, 12.087], [2.994, 4.721, 10.639], [2.979, 3.093, 6.269], [6.621, 4.489, 14.446], [3.766, 5.393, 8.091], [9.77, 1.144, 8.456], [4.413, 2.364, 6.5], [7.842, 0.743, 16.987], [8.202, 1.289, 8.86], [5.383, 4.302, 9.691], [1.189, 4.68, 7.85], [5.832, 3.13, 6.192], [3.721, 8.548, 12.304], [2.469, 7.542, 7.231], [9.342, 5.638, 5.303], [10.472, 2.166, 12.147], [4.968, 9.36, 11.837], [9.357, 4.074, 5.75], [6.7, 7.83, 8.216], [0.802, 9.751, 7.23], [1.029, 6.569, 9.772], [0.252, 5.694, 8.712], [4.373, 0.968, 5.652], [9.897, 6.681, 7.711], [2.63, 5.498, 5.768], [7.1, 7.357, 10.679], [3.447, 0.871, 8.653], [8.086, 10.48, 9.859], [0.252, 9.789, 9.794], [5.922, 2.51, 11.411], [9.388, 3.283, 11.825], [7.42, 2.819, 6.472], [1.883, 1.278, 8.47], [3.787, 1.01, 10.249], [0.444, 3.66, 5.662], [4.423, 2.023, 8.089], [1.805, 4.212, 6.394], [0.62, 0.262, 8.47], [8.964, 8.782, 11.746], [3.784, 10.035, 7.792], [9.432, 7.019, 6.171], [6.34, 7.835, 6.638], [6.406, 9.035, 12.632], [9.738, 4.694, 9.536], [5.93, 7.815, 9.671], [1.317, 2.696, 11.428], [8.34, 2.939, 5.064], [7.462, 1.465, 7.405], [6.616, 0.781, 19.895], [4.86, 0.399, 12.442], [4.524, 1.69, 11.539], [8.768, 3.862, 10.451], [2.453, 3.788, 11.93], [3.541, 6.37, 6.817], [8.438, 3.956, 7.148], [8.024, 2.644, 9.673], [2.795, 9.296, 5.494], [6.077, 4.108, 11.133], [5.598, 9.187, 6.074], [9.9, 0.721, 11.713], [0.24, 7.899, 5.628], [9.424, 10.016, 10.742], [8.012, 3.107, 21.918], [4.604, 6.626, 14.345], [2.604, 6.714, 19.875], [1.519, 5.775, 16.818], [8.011, 10.108, 21.918], [4.173, 1.353, 22.415], [1.477, 1.286, 19.936], [1.508, 6.602, 23.51], [8.056, 1.355, 23.875], [0.04, 6.604, 22.116], [0.039, 3.104, 22.118], [8.023, 3.046, 19.714], [2.803, 4.853, 23.886], [1.508, 3.102, 23.511], [1.238, 5.263, 19.784], [4.028, 2.99, 18.219], [0.33, 1.99, 16.356], [8.055, 4.855, 23.873], [6.763, 3.102, 23.505], [4.046, 8.371, 20.262], [9.425, 4.853, 22.403], [2.756, 3.02, 19.803], [5.142, 4.851, 18.496], [8.163, 10.1, 19.84], [0.362, 1.353, 23.931], [1.52, 3.173, 18.196], [8.358, 0.881, 15.424], [5.616, 1.352, 23.936], [6.458, 10.433, 17.078], [7.431, 2.072, 17.804], [1.509, 10.102, 23.511], [0.361, 4.854, 23.932], [2.762, 6.606, 21.929], [9.283, 1.37, 20.172], [0.275, 4.929, 18.12], [8.794, 4.858, 20.279], [5.424, 1.473, 18.445], [0.038, 10.102, 22.119], [3.816, 6.648, 18.226], [6.74, 4.616, 17.266], [5.286, 10.103, 22.123], [6.762, 6.602, 23.504], [2.803, 1.356, 23.887], [5.615, 8.352, 23.936], [5.272, 8.326, 18.46], [9.426, 1.353, 22.403], [3.979, 1.394, 20.247], [2.76, 3.107, 21.928], [8.013, 6.607, 21.918], [8.124, 6.728, 19.707], [1.58, 8.366, 19.446], [2.803, 8.355, 23.885], [4.175, 8.352, 22.413], [9.248, 8.367, 20.314], [3.569, 6.776, 16.079], [5.615, 4.852, 23.936], [8.055, 8.354, 23.872], [9.363, 6.41, 18.155], [2.682, 10.101, 19.692], [0.196, 1.603, 18.397], [0.361, 8.352, 23.933], [5.286, 3.103, 22.123], [6.104, 3.388, 19.541], [6.762, 10.102, 23.505], [9.426, 8.353, 22.402], [2.275, 8.37, 15.991], [5.024, 8.074, 16.529], [6.178, 6.416, 19.272], [5.287, 6.602, 22.121], [4.173, 4.852, 22.414], [2.76, 10.109, 21.929], [3.834, 4.84, 20.239], [9.089, 0.051, 17.875], [2.043, 4.761, 13.102], [0.333, 9.99, 15.253], [0.165, 2.028, 13.758], [5.302, 10.339, 14.923], [3.072, 0.692, 15.362], [5.38, 2.26, 15.959], [7.47, 6.828, 13.23], [4.361, 4.842, 16.369], [3.603, 2.711, 12.38], [0.11, 8.286, 17.421], [10.093, 1.087, 15.096], [7.194, 8.597, 18.92], [1.98, 10.096, 16.032], [2.595, 3.111, 15.745], [5.986, 5.886, 13.59], [9.539, 3.297, 18.355], [4.24, 10.163, 18.376], [2.074, 6.944, 11.766], [5.912, 3.905, 15.915]]}, "structure_after_r2SCAN": {"cell_angstrom": [10.5, 10.5, 29.0], "elements": "O O O O O O Si O Si Si Si O O O O O Si Si Si O O O O O O Si Si Si O O O Si O O O O Si O O O O Si O O O O Si Si O O Si Si O O Si O O O O O Si Si Si Si O O O Si O O O Si O O Hf O O Hf O Hf O O O Hf O Hf O O O O Hf O Hf Hf Hf Hf O O O O O O Hf O O O Hf O Hf O O O O Hf O O Hf Hf O O O Hf O O Hf O Hf O O O Hf Hf O O O Hf Hf O O O O Hf O O O O O O Sr O O O O O Sr Ge O Ge Sr Ge O O Sr Ge", "tags": "10111001101101000101001001100010000101111001000010001111001111100101010121112212222122111221211121121122211112112222121221122112211122122111222111111111111111111111", "positions_angstrom": [[7.667, 4.621, 11.182], [5.072, 6.774, 6.362], [4.675, 6.88, 9.898], [5.409, 5.068, 12.125], [2.675, 10.725, 17.692], [7.881, 7.636, 6.024], [1.552, 8.604, 6.367], [5.504, 9.253, 10.297], [4.284, 5.332, 9.565], [4.148, 9.952, 6.199], [7.709, 7.954, 12.042], [3.202, 4.658, 10.575], [2.979, 3.093, 6.269], [6.921, 4.263, 14.177], [3.766, 5.393, 8.091], [9.77, 1.144, 8.456], [4.413, 2.364, 6.5], [8.972, 0.833, 17.01], [8.202, 1.289, 8.86], [5.619, 4.449, 9.575], [1.189, 4.68, 7.85], [5.832, 3.13, 6.192], [3.855, 8.537, 12.323], [2.469, 7.542, 7.231], [9.342, 5.638, 5.303], [10.721, 2.15, 12.05], [5.124, 9.336, 11.909], [9.357, 4.074, 5.75], [6.7, 7.83, 8.216], [0.802, 9.751, 7.23], [1.058, 6.53, 9.782], [0.252, 5.694, 8.712], [4.373, 0.968, 5.652], [9.897, 6.681, 7.711], [2.63, 5.498, 5.768], [7.182, 7.32, 10.658], [3.447, 0.871, 8.653], [8.132, 10.497, 9.894], [0.301, 9.788, 9.779], [5.896, 2.515, 11.229], [9.592, 3.253, 11.827], [7.42, 2.819, 6.472], [1.883, 1.278, 8.47], [3.798, 0.944, 10.252], [0.444, 3.66, 5.662], [4.423, 2.023, 8.089], [1.805, 4.212, 6.394], [0.62, 0.262, 8.47], [9.082, 8.788, 11.709], [3.784, 10.035, 7.792], [9.432, 7.019, 6.171], [6.34, 7.835, 6.638], [6.576, 8.96, 12.669], [9.738, 4.692, 9.521], [5.996, 7.832, 9.689], [1.463, 2.718, 11.168], [8.34, 2.939, 5.064], [7.462, 1.465, 7.405], [8.003, 1.234, 19.932], [5.082, 0.395, 12.428], [4.585, 1.617, 11.513], [8.874, 3.821, 10.493], [2.59, 3.738, 11.805], [3.541, 6.37, 6.817], [8.438, 3.956, 7.148], [8.089, 2.633, 9.705], [2.795, 9.296, 5.494], [6.17, 4.1, 11.051], [5.598, 9.187, 6.074], [10.043, 0.722, 11.714], [0.24, 7.899, 5.628], [9.498, 10.044, 10.738], [9.368, 3.364, 21.887], [5.11, 6.631, 14.291], [3.904, 6.962, 19.875], [2.583, 6.169, 16.939], [9.367, 10.365, 21.888], [5.529, 1.61, 22.385], [2.782, 1.564, 19.866], [2.864, 6.859, 23.48], [9.411, 1.612, 23.845], [1.396, 6.861, 22.086], [1.395, 3.361, 22.088], [9.288, 3.233, 19.695], [4.158, 5.11, 23.856], [2.864, 3.359, 23.48], [2.597, 5.414, 19.83], [5.306, 3.26, 18.308], [1.36, 2.181, 16.203], [9.411, 5.112, 23.843], [8.118, 3.359, 23.474], [5.364, 8.606, 20.216], [10.781, 5.11, 22.372], [3.978, 3.33, 19.765], [6.386, 5.119, 18.405], [9.441, 10.371, 19.846], [1.718, 1.61, 23.9], [2.707, 3.441, 18.119], [9.356, 0.878, 15.42], [6.972, 1.609, 23.906], [7.637, 10.452, 17.208], [8.627, 2.224, 17.735], [2.864, 10.359, 23.48], [1.717, 5.111, 23.902], [4.118, 6.863, 21.899], [10.656, 1.602, 20.127], [1.422, 5.171, 18.267], [10.198, 5.105, 20.232], [6.632, 1.718, 18.464], [1.394, 10.359, 22.089], [5.054, 6.876, 18.214], [7.696, 4.786, 16.916], [6.642, 10.36, 22.093], [8.118, 6.858, 23.474], [4.158, 1.613, 23.857], [6.971, 8.608, 23.905], [6.525, 8.6, 18.338], [10.781, 1.61, 22.373], [5.281, 1.646, 20.243], [4.116, 3.364, 21.897], [9.369, 6.863, 21.887], [9.365, 6.996, 19.724], [2.878, 8.62, 19.453], [4.159, 8.612, 23.854], [5.53, 8.609, 22.383], [10.564, 8.633, 20.271], [4.52, 6.968, 16.164], [6.971, 5.109, 23.905], [9.41, 8.611, 23.842], [10.54, 6.683, 18.164], [3.944, 10.368, 19.696], [1.452, 1.858, 18.318], [1.717, 8.608, 23.902], [6.642, 3.359, 22.093], [7.466, 3.796, 19.459], [8.118, 10.358, 23.475], [10.782, 8.609, 22.372], [3.444, 8.692, 16.021], [6.148, 8.225, 16.422], [7.505, 6.66, 19.037], [6.642, 6.859, 22.091], [5.529, 5.109, 22.384], [4.116, 10.366, 21.898], [5.164, 5.126, 20.231], [10.281, 0.226, 17.856], [2.216, 4.693, 13.01], [1.399, 10.144, 15.212], [0.757, 2.038, 13.576], [6.261, 10.458, 15.03], [4.043, 1.02, 15.195], [6.475, 2.21, 16.181], [7.795, 6.743, 13.123], [5.176, 4.901, 16.33], [3.658, 2.623, 12.392], [1.325, 8.514, 17.461], [11.05, 1.178, 15.054], [8.336, 8.881, 19.166], [3.044, 10.392, 15.955], [3.233, 3.466, 15.096], [6.346, 5.758, 13.456], [10.715, 3.527, 18.268], [5.43, 10.423, 18.333], [2.234, 6.944, 11.718], [6.649, 3.906, 15.857]]}, "run_times": ["melt and quench of 2 cells with the learned potential PET-MAD, 64 runs (164 atoms): 3,518 to 6,139 s each on 4 vCPUs (AMD EPYC).", "r²SCAN relaxation, 128 runs (164 atoms): 112 to 991 s each on 16 vCPUs (AMD EPYC, Intel Xeon).", "HSE06 single point, 4 runs (164 atoms): 433 to 729 s each on 16 vCPUs (AMD EPYC, Intel Xeon)."]}